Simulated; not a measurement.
{"formula": "Li7SbO6", "space_group": "R3", "property": "elastic stiffness", "method": {"name": "r²SCAN, from the stresses under strains of about 1% with the atoms relaxed, at 0 K", "program": "dft", "known_error": "In our tests of r²SCAN on semiconductors and insulators without moments, the bulk modulus was typically 6% from the measured one (167 crystals), and the shear modulus 4%, mostly too high (57)."}, "notes": ["The constants are the independent ones, in Voigt's notation, with x along a and y in the plane of a and b.", "The first three moduli are a polycrystal's, as Hill's means of Reuss's and Voigt's bounds, and they give the sound speeds and the Debye temperature. The hydrostatic bulk modulus is a single crystal's, in the limit of zero pressure. The minimum conductivity is Cahill's estimate of what vibrations alone would carry in the same solid fully disordered, at high temperature, and isn't the crystal's.", "An elastically stable crystal can still have unstable vibrations.", "The values leave out spin–orbit coupling.", "The remaining notes are on the crystal's structure and ground state.", "A real form can lie above another if it is made at high pressure or temperature. DFT can also misrank two forms, as r²SCAN puts rutile above anatase, and hcp Co above bcc.", "The gap in r²SCAN is typically 20 to 30% too narrow, by our tests."], "structure": {"cell": {"a": 5.535, "c": 14.513}, "sites": [["Li", "3a", 0, 0, 0], ["Li", "9b", 0.0058, 0.3906, 0.4609], ["Li", "9b", 0.0161, 0.7322, 0.565], ["Sb", "3a", 0, 0, 0.3475], ["O", "9b", 0.0484, 0.6738, 0.0962], ["O", "9b", 0.0573, 0.3538, 0.9325]], "relaxed_in": "r²SCAN", "starting_structure": "a calculated one from the Materials Project"}, "values": {"bulk_modulus_GPa": 98.4, "shear_modulus_GPa": 61.9, "young_modulus_GPa": 154, "poisson_ratio": 0.24, "elastically_stable": true, "elastic_constants_GPa": {"C11": 169, "C12": 60.2, "C13": 61.9, "C33": 181, "C44": 77.0, "C14": 8.8, "C15": 11.4}, "density_g_per_cm3": 3.45, "hydrostatic_bulk_modulus_GPa": 98.4, "bulk_modulus_bounds_GPa": [98.4, 98.5], "shear_modulus_bounds_GPa": [59.8, 64.0], "universal_anisotropy_index": 0.35, "bulk_over_shear_modulus": 1.59, "young_moduli_along_x_y_z_GPa": [133, 133, 148], "linear_compressibilities_along_x_y_z_per_TPa": [3.53, 3.53, 3.11], "longitudinal_sound_speed_km_per_s": 7.25, "transverse_sound_speed_km_per_s": 4.24, "mean_sound_speed_km_per_s": 4.7, "debye_temperature_K": 669, "minimum_lattice_thermal_conductivity_W_per_m_K": 2.0}, "ground_state": {"method": "r²SCAN", "program": "dft", "energy_above_hull_meV_per_atom": 23, "magnetic_order": "none"}, "notes_on_the_results": {"notes": ["The remaining notes are on the crystal's structure and ground state.", "Another structure of this formula, one from the Materials Project in space group P1, lies 17 meV per atom below the crystal."]}, "run_times": {"this_property": ["r²SCAN relaxation in a fixed cell for the elastic constants, 5 runs (14 atoms, 162 k-points): from 12 s to 22 s (both of those: 5 steps) on 16 vCPUs, summing to 92 s."]}}